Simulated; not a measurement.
{"formula": "Sc2ZrAu2", "space_group": "P4/mbm", "property": "plasma frequency and Fermi velocity", "method": {"name": "r²SCAN", "program": "The DFT code and BoltzTraP2 26.3.1", "known_error": "In our tests on 28 metals, its plasma frequencies missed the measured ones by 13% in the median and were mostly too high, most of all in the magnets Fe and FeSn, at 1.7 and 2.6 times the measured."}, "notes": ["BoltzTraP2 interpolated the bands from 4394 irreducible k-points. The sums over the Fermi surface are at 300 K, without spin–orbit coupling. The plasma frequency is Drude's, unscreened. All electrons are taken to have one mean free path λ, which isn't calculated. Correlations that make electrons heavier are left out."], "structure": {"cell": {"a": 7.787, "c": 3.406}, "sites": [["Sc", "4g", 0.1642, 0.6642, 0], ["Zr", "2b", 0, 0, 0.5], ["Au", "4h", 0.3663, 0.8663, 0.5]], "relaxed_in": "r²SCAN", "starting_structure": "a calculated one from the Alexandria database"}, "values": {"plasma_frequency_eV": 2.35, "rms_fermi_velocity_1e5_m_per_s": 2.4, "resistivity_times_mean_free_path_1e-16_ohm_m2": 23.1, "lowest_plasma_frequency_eV": 2.29, "highest_plasma_frequency_eV": 2.47, "resistivity_times_mean_free_path_along_best_axis_1e-16_ohm_m2": 22.5, "resistivity_times_mean_free_path_along_worst_axis_1e-16_ohm_m2": 23.4}, "ground_state": {"method": "r²SCAN", "program": "dft", "energy_above_hull_meV_per_atom": 66, "magnetic_order": "none"}, "notes_on_the_results": {"notes": ["The plasma frequency is 2.29 eV in the ab plane and 2.47 along c, with a root mean square of 2.35. On their own k-mesh, these sums have 0.76 states per eV and atom at the Fermi level.", "The resistivity times λ is 23.4 × 10⁻¹⁶ Ω m² in the ab plane and 22.5 along c, with a harmonic mean of 23.1."]}, "run_times": {"this_property": ["r²SCAN single point with band energies (10 atoms, 216 k-points, bands at 48 k-points): 36 s on 4 vCPUs (Intel Xeon).", "r²SCAN single point with band energies, 14 runs (10 atoms, 216 k-points): from 9 s (bands at 268 k-points) to 97 s (bands at 320 k-points) on 16 vCPUs, summing to 6.2 min.", "BoltzTraP2, band interpolation and Boltzmann transport, 5 runs (10 atoms, 11 bands): from 3 s (48 irreducible k-points) to 24 s (1,665 irreducible k-points) on 4 vCPUs (AMD EPYC), summing to 42 s.", "BoltzTraP2, band interpolation and Boltzmann transport (10 atoms, 11 bands, 4,394 irreducible k-points): 2.1 min on 32 vCPUs (AMD EPYC).", "Together these used 2.8 vCPU-hours."]}}